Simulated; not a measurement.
{"formula": "Rb3Y3NpS8", "space_group": "R-3m", "property": "Bader charges", "method": {"name": "r²SCAN+rVV10, with Bader's analysis of the density", "program": "our DFT code", "known_error": "In our tests on over 100 crystals, our DFT code's and VASP's mean charges of an element differed by 0.01 e in the median, and by about 0.3 e at most, in perchlorates, where our DFT code's match a calculation with all the electrons."}, "notes": ["Sites are numbered by element in the order of the structure's list, and are given only where an element's atoms differ by 0.05 e or more.", "A Bader charge is not an oxidation state: in a salt it's usually smaller, and in an alloy it also counts how the atoms share the space.", "Our own script averages the atoms' charges, and gives any maximum of the density on a bond between two like atoms of a non-metal or metalloid to those atoms.", "The values leave out spin–orbit coupling.", "The remaining notes are on the crystal's structure and ground state.", "A partly filled 5f shell has several states in r²SCAN, and a calculation can end in one that is up to 0.1 eV per atom above the lowest, with another gap and another ranking of the magnetic orders.", "The ground state's moments on neptunium are the spins alone, without the orbital moments that spin–orbit coupling brings. The real moments on neptunium, and their order, may be quite different, or they may vanish.", "r²SCAN puts the filled 5f levels of neptunium too high and the empty ones too low, so the real gap may be much wider than r²SCAN's.", "r²SCAN+rVV10 can choose the wrong magnetic order, or give one to a crystal that really has none."], "values": {"mean_charges_e": {"Rb": 0.82, "Y": 2.04, "Np": 2.04, "S": -1.33}, "charges_of_unlike_sites_e": {"S1": -1.41, "S2": -1.3}, "mean_basin_volumes_Å3": {"Rb": 28.0, "Y": 14.6, "Np": 19.0, "S": 33.7}}, "structure": {"cell": {"a": 8.034, "c": 23.134}, "sites": [["Rb", "9d", 0.5, 0, 0.5], ["Y", "9e", 0.5, 0, 0], ["Np", "3a", 0, 0, 0], ["S", "6c", 0, 0, 0.2694], ["S", "18h", 0.1642, 0.8358, 0.0631]], "relaxed_in": "r²SCAN+rVV10", "starting_structure": "a calculated one from the Alexandria database"}, "ground_state": {"method": "r²SCAN+rVV10", "program": "our DFT code", "energy_above_hull_meV_per_atom": null, "magnetic_order": "antiferromagnetic"}, "notes_on_the_results": {"notes": ["The basins leave out 3% of the cell, where the density is under 0.001 electrons per bohr³.", "The remaining notes are on the crystal's structure and ground state.", "The spins lie 8.0 Å or more apart and hardly couple, so they would be paramagnetic at all but the lowest temperatures.", "The gap can differ in other magnetic orders that lie close in energy.", "The f electrons can settle in several states here, and a plain start needn't reach the lowest. So after a first relaxation and search of the magnetic orders, our DFT code searched for it, on coarse settings and with no symmetry imposed. The r²SCAN+rVV10 structure and order were then found again, starting from that search's orbitals, which have less symmetry than the structure that is given, as the final ones may. A lower state may still exist, as in a larger cell. The crystal isn't compared with competing phases, since their orbitals weren't searched in that way. The ground state wasn't run with spin–orbit coupling."]}, "run_times": {"this_property": ["Our DFT code, r²SCAN+rVV10 single point with Bader charges (30 atoms, 64 k-points, spin-polarised): 5.5 min on 16 vCPUs (Intel Xeon)."]}}